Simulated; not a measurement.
{"series": "Capture at the levels of Be_Al–Y_Al in wurtzite AlN", "what_changes": "the charge", "about": "These values are gathered from the members' own records, and the series may have further members that aren't given here. A pair of members is compared in the methods that have both. The methods disagree on it if two put it in opposite orders, each by more than any stated margin, and it's otherwise too close to tell if one is within that margin. Signs are counted likewise. A percentage is null where the mean size is within the margin. Agreement between methods doesn't show that they're right.", "quantities": [{"quantity": "the level above the valence band, in eV", "methods_and_checks": ["DFT, in supercells of 120 to 224 sites, with the screened hybrid HSE06, r²SCAN with 1/ε∞ of exact exchange (DD-r²SCAN), the middle-range hybrid HISS and plain r²SCAN. Each has its own band edges and its own curves, along the line between the two charges' minima. A small v is a vacancy. HSE06's levels passed their lab check, missing 55 measured ones, mostly in Si, Ge and GaN, by 0.13 eV on average (10% of the gap), while HISS's and r²SCAN's failed it. HSE06's differences within a host missed by 0.14 eV, nearly their own mean size, its only three in oxides were about 0.4 eV too shallow, and no gate oxide or silicon nitride was checked."], "members": [{"member": "(+1/0)", "note": "Its own record has further notes. It's outside the gap in r²SCAN. The search for starts, in HSE06 or r²SCAN, met a state well under its own lowest Be_Al–Y_Al(+1), at this charge or another, in which the host had rearranged further or another defect had formed. That state wasn't taken as a start.", "HSE06": 0.29, "DD-r²SCAN": 0.87, "HISS": 0.81, "r²SCAN": -0.17}, {"member": "(0/-1)", "note": "Its own record has further notes.", "HSE06": 1.17, "DD-r²SCAN": 1.69, "HISS": 1.59, "r²SCAN": 0.74}], "agreement": {"margin": 0.03, "all methods": {"on_each_pair's_order": {"disagree": 0}}, "DD-r²SCAN against HSE06": {"on_each_member's_sign": {"agree": 2, "disagree": 0}, "on_each_pair's_order": {"disagree": 0}, "mean_difference": 0.55, "mean_absolute_difference_as_percent_of_the_mean_size": 75.3, "mean_absolute_difference_in_changes_between_members_as_percent_of_their_mean_size": 6.8}, "HISS against HSE06": {"on_each_member's_sign": {"agree": 2, "disagree": 0}, "on_each_pair's_order": {"disagree": 0}, "mean_difference": 0.47, "mean_absolute_difference_as_percent_of_the_mean_size": 64.4, "mean_absolute_difference_in_changes_between_members_as_percent_of_their_mean_size": 11.4}, "r²SCAN against HSE06": {"on_each_pair's_order": {"disagree": 0}, "mean_difference": -0.445, "mean_absolute_difference_as_percent_of_the_mean_size": 61.0, "mean_absolute_difference_in_changes_between_members_as_percent_of_their_mean_size": 3.4}}}, {"quantity": "the mean of the two charges' relaxation energies, in eV", "methods_and_checks": ["DFT, in supercells of 120 to 224 sites, with the screened hybrid HSE06, r²SCAN with 1/ε∞ of exact exchange (DD-r²SCAN), the middle-range hybrid HISS and plain r²SCAN. Each has its own band edges and its own curves, along the line between the two charges' minima. A small v is a vacancy. These missed their lab check: 20 in HSE06, mostly in GaN, were too large by 0.17 eV on average (53% of their mean), as an offset and not a factor, though changes within a host were good to 28%."], "members": [{"member": "(+1/0)", "note": "Its own record has further notes. HSE06's, DD-r²SCAN's, HISS's and r²SCAN's rest on an extended curve.", "HSE06": 0.99, "DD-r²SCAN": 1.07, "HISS": 1.18}, {"member": "(0/-1)", "note": "Its own record has further notes.", "HSE06": 0.8, "DD-r²SCAN": 0.86, "HISS": 0.91, "r²SCAN": 0.67}]}, {"quantity": "the classical barrier to capturing a hole, in eV, where the level is in the gap and the curves give one under 2.5", "methods_and_checks": ["DFT, in supercells of 120 to 224 sites, with the screened hybrid HSE06, r²SCAN with 1/ε∞ of exact exchange (DD-r²SCAN), the middle-range hybrid HISS and plain r²SCAN. Each has its own band edges and its own curves, along the line between the two charges' minima. A small v is a vacancy. These missed their lab check: half of 16 in HSE06 were 0.12 to 2.3 eV where the measured activation energy is under 0.09, so a high one doesn't show that the real capture is slow."], "members": [{"member": "(+1/0)", "note": "Its own record has further notes. HSE06's and DD-r²SCAN's rest on an extended curve.", "DD-r²SCAN": 0.05}, {"member": "(0/-1)", "note": "Its own record has further notes. HSE06's, DD-r²SCAN's and r²SCAN's rest on an extended curve.", "HSE06": 0.07, "r²SCAN": 0.02}]}]}